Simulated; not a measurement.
{"title": "GaCl₃(g) → GaCl₂* + Cl*, at neighbouring atoms of two dimers in one row (bare Si and bare Si) on otherwise H-covered Si(001)-2×1", "sort": "dissociative adsorption", "process": "epitaxy on Si from the vapour, or its doping, pretreatment or contamination", "equation": "GaCl₃(g) → GaCl₂* + Cl*", "surface": "H-covered Si(001)-2×1: rows of dimers, eight to a cell. Each dangling bond bears H, except at the reacting site. The site is neighbouring atoms of two dimers in one row (Si and Si), which are bare. What it costs to uncover a site isn't counted. In the equation, * marks a group on the surface.", "molecules": ["gallium trichloride"], "series": [{"series": "dissociative adsorption, as the site changes (reaction: GaCl₃(g) → GaCl₂* + Cl*; crystal: Si; face: (001)-2×1; cover of the other sites: H)", "what_changes": "the site", "here": "at neighbouring atoms of two dimers in one row (bare Si and bare Si)"}, {"series": "dissociative adsorption, as the reaction changes (crystal: Si; face: (001)-2×1; cover of the other sites: H; at neighbouring atoms of two dimers in one row (bare Si and bare Si))", "what_changes": "the reaction", "here": "GaCl₃(g) → GaCl₂* + Cl*"}, {"series": "dissociative adsorption, as the site's atoms change (reaction: GaCl₃(g) → GaCl₂* + Cl*; crystal: Si; face: (001)-2×1; cover of the other sites: H; site: neighbouring atoms of two dimers in one row)", "what_changes": "the site's atoms", "here": "at neighbouring atoms of two dimers in one row (bare Si and bare Si)"}], "method": {"slab": "The slab has 7 atomic layers, and was built at the bulk's r²SCAN+rVV10 lattice constants. Its lowest two layers are held, as is the underside's ending of H. The top's reconstruction and cover were chosen, and weren't tested against others. For this record DFT relaxed all but the 64 held atoms of the slab's 158 (Si₁₁₂H₄₆), in a periodic cell of 15.37 by 15.37 Å at 90° (2.36 nm²) that is 27.5 Å high.", "dft": "Plane-wave PAW DFT in our DFT code, with a cutoff of 510 eV (around which the plane waves fade out), the single k-point (0.25, 0.25), Gaussian smearing of 0.02 eV and a dipole correction. Each gas is one molecule in a box, at the same cutoff. Structures were converged on r²SCAN+rVV10's own forces, to 0.03 eV/Å unless a doubt says otherwise, by our optimiser, in which a learned potential only chooses the next point. Each energy is then a single point with a search for lower electronic states, magnetic ones included. The values in HSE06-D3(BJ), rev-vdW-DF2, RPBE and ωB97M-V are such single points on r²SCAN+rVV10's structures, and not those methods' own minima or saddles. RPBE has no dispersion term, so can put a state that dispersion binds, as it does a large adsorbed molecule, far too high.", "search": "Paths were searched with the potential PET-MAD (PET-MAD-S 1.6, learned from r²SCAN without spin), with D3(BJ) added. From 2 choices of reacting atoms it relaxed 80 poses with the bonds half made, tried to climb from 3 of them to saddles, and drove the bonds from 10 other starts, and found 10 paths, repeats included. One of the lowest paths was then tried in DFT. A lower path, or another reaction altogether, may exist. Any barrier between the gas and the path's start wasn't searched for in DFT.", "zero_point_terms": "They are harmonic, from the vibrations of 13 atoms at and around the reacting bonds, with all the others held. Each is for r²SCAN+rVV10's own states, and needn't suit a method whose value is between others."}, "known_errors": ["This sort of step missed our check against measurements. Against 3 measured activation energies of hydrides' and HCl's sticking on Si(001) and Ge(001), with zero-point terms added and the lowest of our mechanisms for each, r²SCAN+rVV10 was off by 0.33 eV on average (98% of their mean size), and too low in each. On the same structures the error was 0.26 eV (77%) in HSE06-D3(BJ), 0.21 eV (62%) in rev-vdW-DF2, 0.19 eV (57%) in RPBE. An apparent activation energy of sticking is only a rough measure of the saddle's energy from the gas.", "In 94 random steps of this kind, a second search with two to four times the tries found a path more than 0.1 eV lower, or one with no barrier, in 6, where barriers averaged 1.0 eV. Six slower ones hadn't ended, and neither search can find a mechanism that wasn't among its routes.", "On our structures, mostly of non-metals, VASP's single points repeated 133 of r²SCAN+rVV10's barriers to 0.008 eV on average (1% of their mean size), and 159 reaction energies to 0.012 eV (1%). A finer k-mesh moved such values by under 0.01 eV on average (under 1%), and by 0.17 eV at most.", "Energies are electronic ones, extrapolated to no smearing, with no zero-point, thermal or entropy terms and no spin–orbit coupling. They hold for this slab and coverage, and the slab's size wasn't varied for this case."], "reacting_bonds": {"site_and_mechanism": "GaCl₂ goes to a surface Si atom and Cl to the other", "bonds_to_form": ["Ga159–Si15", "Cl160–Si11"], "bonds_to_break": ["Ga159–Cl160"]}, "outcome": "No barrier was found along this path. DFT followed it downhill to the reacted state. It starts 0.01 eV below the reactants apart, with the gas's nearest atom 4.1 Å from one of the surface's.", "values": [{"quantity": "barrier from the path's start to its end", "definition": "No saddle was found, in r²SCAN+rVV10. The other methods didn't test that.", "eV": {"r²SCAN+rVV10": 0.0}}, {"quantity": "reaction energy", "definition": "The energy of the path's end less that of the reactants apart. It's negative where the step releases energy. The product is the minimum in which this path ends, and may not be the lowest.", "eV": {"r²SCAN+rVV10": -2.97, "HSE06-D3(BJ)": -3.16, "rev-vdW-DF2": -2.99, "RPBE": -2.26, "ωB97M-V": -3.35}, "agreement": "The slab's 4 methods with dispersion agree on the sign, and span 0.38 eV, or 13% of r²SCAN+rVV10's value. RPBE, without dispersion, has the same sign as r²SCAN+rVV10.", "zero_point_term_to_add_eV": {"r²SCAN+rVV10": 0.04}}], "states": {"about": "All of these are r²SCAN+rVV10's, unless a key names another method. An atom's number is its place in the cell, and a bonded neighbour is any atom within about 1.3 times the sum of the covalent radii, which at a saddle can be a mere contact. Energies count from the surface before the step, with any arriving gas far away. Stiff vibrations are the harmonic ones above 1300 cm⁻¹, of the atoms around the reacting bonds alone. Bader's charges are left out where their basins were doubtful, and on a slab with covalent bonds between like atoms, where their signs can mislead. Löwdin's are on another scale, and are too positive by the electrons that their orbitals miss, as their mean shows. Atoms' moments are Hirshfeld's. A slab's gap and edges are those of the whole thin slab at its k-points, surface states and underside included, so they aren't the material's own. Those points omit Γ, so they can overstate even the slab's gap, and serve only to compare states. Where a molecule has no bound empty level, its LUMO is a state of its box. The dipole is the whole cell's, and is positive where its positive end is on top.", "in_order": [{"state": "the surface before the step", "is": "a minimum", "stiff_vibrations_per_cm": [2157, 2160], "bonded_neighbours_Å": {"Si11": "Si27 2.34, Si23 2.34, Si12 2.40", "Si15": "Si31 2.34, Si27 2.34, Si16 2.40"}, "loewdin_charges_e": {"Si11": 0.03, "Si15": 0.02, "mean of all atoms": 0.04}, "moments_muB": {"cell": 0.0, "Si15": -0.57, "Si11": 0.57}, "gap_eV": {"r²SCAN+rVV10": 1.24, "HSE06-D3(BJ)": 1.55}, "band_edges_from_the_vacuum_eV": {"r²SCAN+rVV10": {"highest_filled": -5.13, "lowest_empty": -3.89}, "HSE06-D3(BJ)": {"highest_filled": -5.3, "lowest_empty": -3.74}}, "dipole_e_Å": 0.19}, {"state": "the arriving gas", "is": "a molecule of GaCl₃", "lengths_Å": {"Ga159–Cl160": 2.1}, "bonded_neighbours_Å": {"Ga159": "Cl160 2.10, Cl161 2.10, Cl162 2.10", "Cl160": "Ga159 2.10"}, "loewdin_charges_e": {"Ga159": 0.85, "Cl160": -0.21, "mean of all atoms": 0.05}, "homo_lumo_gap_eV": {"r²SCAN+rVV10": 5.66, "HSE06-D3(BJ)": 6.6}}, {"state": "the path's start", "is": "no minimum, but the point from which DFT's free relaxation began, as the potential's search placed it", "energy_eV": -0.01, "lengths_Å": {"Ga159–Si15": 4.34, "Cl160–Si11": 4.6, "Ga159–Cl160": 2.11}}, {"state": "the path's end", "is": "a minimum", "energy_eV": -2.97, "lengths_Å": {"Ga159–Si15": 2.38, "Cl160–Si11": 2.11, "Ga159–Cl160": 2.99}, "stiff_vibrations_per_cm": [2169, 2181], "bonded_neighbours_Å": {"Si11": "Cl160 2.11, Si27 2.34, Si23 2.36, Si12 2.41", "Si15": "Si27 2.36, Si31 2.37, Si16 2.41, Ga159 2.38", "Ga159": "Cl162 2.14, Cl161 2.15, Si15 2.38", "Cl160": "Si11 2.11"}, "loewdin_charges_e": {"Si11": 0.35, "Si15": -0.04, "Ga159": 0.54, "Cl160": -0.18, "mean of all atoms": 0.04}, "gap_eV": {"r²SCAN+rVV10": 1.96, "HSE06-D3(BJ)": 2.41}, "dipole_e_Å": -0.44}]}, "structures": {"about": "Positions in Å of the reacting groups and the atoms that hold them, with the vacuum along +z. The slab is periodic in its plane, so two bonded atoms may be printed a cell apart. The minima and saddles are r²SCAN+rVV10's.", "the path's start": "Si11 8.52 7.77 14.54; Si12 10.87 7.70 14.95; Si15 8.32 11.59 15.31; Si16 10.75 11.55 15.04; Si23 7.77 5.74 13.71; Si27 7.73 9.81 13.87; Si31 7.81 13.40 13.83; Ga159 7.91 10.61 19.52; Cl160 8.15 8.56 19.06; Cl161 9.60 11.76 20.02; Cl162 5.97 11.38 19.82", "the path's end": "Si11 8.43 7.73 14.90; Si12 10.83 7.70 14.98; Si15 8.44 11.49 14.98; Si16 10.85 11.52 14.97; Si23 7.78 5.76 13.79; Si27 7.82 9.63 13.68; Si31 7.79 13.44 13.81; Ga159 7.81 10.96 17.22; Cl160 7.63 8.00 16.85; Cl161 9.32 10.73 18.73; Cl162 5.83 11.05 18.04"}, "run_times": ["relaxations with the learned potential PET-MAD and D3(BJ) (158 atoms): 51 s on 8 vCPUs (AMD EPYC).", "r²SCAN+rVV10 relaxation in our DFT code, with the learned potential PET-MAD choosing the steps, 5 runs (158 atoms): 43 to 257 s each on 16 vCPUs (AMD EPYC, Intel Xeon).", "r²SCAN+rVV10 single point in our DFT code, with a search for lower electronic states, 7 runs (158 to 162 atoms): 191 to 415 s each on 16 vCPUs (AMD EPYC, Intel Xeon).", "search for the step's paths with the learned potential PET-MAD and D3(BJ) (162 atoms): 1,121 s on 16 vCPUs (Intel Xeon).", "r²SCAN+rVV10 relaxation of a molecule in our DFT code, with the learned potential PET-MAD choosing the steps (4 atoms): 15 s on 8 vCPUs (AMD EPYC).", "r²SCAN+rVV10 single point of a molecule in our DFT code, with a search for lower electronic states (4 atoms): 17 s on 8 vCPUs (AMD EPYC).", "r²SCAN+rVV10 search for saddles and their ends in our DFT code, with the learned potential PET-MAD choosing the steps (162 atoms): 1,501 s on 16 vCPUs (AMD EPYC 9755).", "rev-vdW-DF2 single point of a molecule in our DFT code, with a search for lower electronic states (4 atoms): 13 s on 8 vCPUs (AMD EPYC).", "RPBE single point of a molecule in our DFT code, with a search for lower electronic states (4 atoms): 8 s on 8 vCPUs (AMD EPYC).", "HSE06-D3(BJ) single point of a molecule in our DFT code, with a search for lower electronic states (4 atoms): 15 s on 8 vCPUs (AMD EPYC).", "ωB97M-V single point of a molecule in our DFT code, with a search for lower electronic states (4 atoms): 29 s on 8 vCPUs (AMD EPYC).", "rev-vdW-DF2 single point in our DFT code, with a search for lower electronic states, 2 runs (158 to 162 atoms): 150 to 189 s each on 16 vCPUs (AMD EPYC, AMD EPYC 9755).", "RPBE single point in our DFT code, with a search for lower electronic states, 2 runs (158 to 162 atoms): 70 to 111 s each on 16 vCPUs (AMD EPYC).", "HSE06-D3(BJ) single point in our DFT code, with a search for lower electronic states (158 atoms): 21 s on one H200.", "ωB97M-V single point in our DFT code, with a search for lower electronic states (158 atoms): 83 s on one H200.", "HSE06-D3(BJ) single point in our DFT code, with a search for lower electronic states (162 atoms): 2,496 s on 16 vCPUs (Intel Xeon).", "a run of our DFT code that needed more memory (162 atoms): 1,896 s on 16 vCPUs (Intel Xeon 6975P-C).", "ωB97M-V single point in our DFT code, with a search for lower electronic states (162 atoms): 3,246 s on 32 vCPUs (AMD EPYC 9755).", "r²SCAN+rVV10 force constants by finite differences in our DFT code, 2 runs (158 to 162 atoms): 1,013 to 1,741 s each on 16 vCPUs (AMD EPYC).", "r²SCAN+rVV10 force constants by finite differences in our DFT code (4 atoms): 50 s on 8 vCPUs (AMD EPYC)."]}